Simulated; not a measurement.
{"formula": "NaFeO2", "space_group": "R-3m", "property": "surface energy and band edges", "of": {"face": "(1 0 -1 1)", "termination": "half a plane of Na, with O at 0.61 Å beneath it as cut"}, "method": {"name": "r²SCAN+U (U = 2.5 eV on Fe) on a slab, with HSE06 for the band edges that are marked so", "program": "dft", "known_error": "Magnets with a gap are untested, and on ten faces of other crystals ionisation energies were on average 0.8 eV too low in r²SCAN and 0.4 eV off in HSE06, and up to 1.7 and 1.1 too low. No slab in those tests had a U."}, "notes": ["The slab was started in the crystal's magnetic order, and no other was tried at the face.", "The band edges are the crystal's own, and leave out the face's states in the gap.", "The moments are sizes, for each element's outermost atoms, however deep those lie. Each is within a sphere whose radius is about 0.4 of its atom's shortest bond, so a change in that bond at the face changes the value by that alone.", "The cut leaves half of one plane on each side, and a face that ends in a whole plane can have very different values.", "The cut breaks 18.3 Na–O (2.36 Å) and 12.2 Fe–O (2.06 Å) bonds per nm², for the two new faces together.", "With a U, the d or f electrons at a face may have several states, and no other was sought.", "The slab is bare and stoichiometric. A learned potential (PET-OMat) chose its cut and starting positions, from which r²SCAN+U relaxed it, with its middle held. A reconstruction may have been missed.", "The remaining notes are on the crystal's structure and ground state.", "In our tests on oxides, the gap in r²SCAN with a U missed measured ones by 0.5 eV on average, and was about as often too wide as too narrow.", "r²SCAN+U can choose the wrong magnetic order, or give one to a crystal that really has none."], "structure": {"cell": {"a": 3.029, "c": 16.04}, "sites": [["Na", "3a", 0, 0, 0], ["Fe", "3b", 0, 0, 0.5], ["O", "6c", 0, 0, 0.2344]], "relaxed_in": "r²SCAN+U (U = 2.5 eV on Fe)", "starting_structure": "a calculated one from the Materials Project", "slab": {"atoms": 96, "thickness_A": 15.5, "surface_cell": {"a": 6.06, "b": 10.84, "gamma": 90.0}}}, "values": {"surface_energy_J_per_m2": 1.12, "ionisation_energy_eV": 4.29, "electron_affinity_eV": 2.36, "ionisation_energy_hse06_eV": 5.0, "electron_affinity_hse06_eV": 2.11, "gap_at_face_eV": 1.16, "filled_surface_states_above_valence_top_eV": 0.78, "tensile_surface_stress_averaged_over_directions_N_per_m": 1.1, "outer_atoms_move_out_from_slab_middle_A": {"Na": 0.06}, "moment_within_spheres_of_topmost_atoms_μB": {"O": 0.32, "Fe": 3.87}, "their_moment_within_spheres_in_the_crystal_μB": {"O": 0.32, "Fe": 4.03}}, "ground_state": {"method": "r²SCAN+U", "program": "dft", "energy_above_hull_meV_per_atom": 0, "magnetic_order": "antiferromagnetic"}, "run_times": {"this_property": ["The learned potential PET-OMat, first guess at the structure, which DFT may not use (8 atoms): 12 s on 4 vCPUs (AMD EPYC).", "The learned potential PET-OMat, screening and relaxations of candidate slabs, 3 runs (at most 96 atoms): from 60 s (1 face) to 3.2 min (12 faces) on 16 vCPUs (AMD EPYC), summing to 5.7 min.", "r²SCAN+U relaxation in a fixed cell, 6 runs (spin-polarised, cell with vacuum): from 30 s (64 atoms, 6 k-points, 4 steps) to 1.9 min (144 atoms, 3 k-points, 4 steps) on 16 vCPUs, summing to 7.2 min.", "r²SCAN+U single point, 9 runs (spin-polarised): from 9 s (16 atoms, 112 k-points) to 3.7 min (144 atoms, 8 k-points, cell with vacuum) on 16 vCPUs, summing to 12 min.", "r²SCAN+U single point, 3 runs (spin-polarised): from 29 s (16 atoms, 80 k-points) to 54 s (40 atoms, 4 k-points, cell with vacuum) on 4 vCPUs (Intel Xeon), summing to 1.9 min.", "r²SCAN+U single point with band energies, 3 runs (spin-polarised, cell with vacuum): from 3.3 min (96 atoms, 8 k-points, bands at 17 k-points) to 7.7 min (144 atoms, 8 k-points, bands at 17 k-points) on 16 vCPUs (Intel Xeon), summing to 14 min.", "r²SCAN+U single point with band energies (8 atoms, 100 k-points, bands at 1 k-point, spin-polarised): 5 s on 4 vCPUs (Intel Xeon).", "HSE06 single point with band energies (8 atoms, 100 k-points, bands at 3 k-points, spin-polarised): 13 s on 16 vCPUs (Intel Xeon).", "HSE06 single point, 3 runs (spin-polarised, cell with vacuum): from 85 s (40 atoms, 4 k-points) to 5.2 min (96 atoms, 2 k-points) on 16 vCPUs (Intel Xeon), summing to 10 min.", "Together these used 13 vCPU-hours.", "These runs were for 3 cuts of its faces together."]}}